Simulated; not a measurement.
{"material": "amorphous InTaO₄ on monolayer MoS₂", "family": "amorphous insulators on monolayer channels", "design": {"channel": "MoS2", "host": "In", "guest": "Ta", "share": 0.5, "nitrogen": 0}, "what": "one cell of amorphous InTaO₄", "formula": "In18Ta18O72", "method": "Quenched from the melt with the learned potential PET-MAD, which also gave the vibrations, and relaxed with its cell in r²SCAN (our DFT code). The gap with vibrations is from one snapshot, so its difference from the gap at rest is noisy. A gap is at Γ. It passes over one filled level for every 20 anions, and up to as many empty ones that are spread over fewer than ten atoms. The optical permittivity is from r²SCAN in VASP.", "check_against_measurements": {"summary": "This method failed its check, against 20 barriers for holes by photoemission on MoS₂ and WS₂ of one or more layers. A change of insulator was 1.31 eV off (root mean square), where 0.5 was allowed and predicting no change gives 1.28. The values were 1.0 eV off, and the worst, one each of TiO₂ and ZnO, 2.5 eV. Three changes of channel on silica were 0.95 eV off, against 0.57. Six conduction edges by internal photoemission were from 0.4 eV too low to 1.4 eV too high. These figures are from before hydrogen was tethered to the anions in the melt. The channel's gap, which the barrier for electrons subtracts, is unchecked, as are the density, the permittivity and the bonds.", "properties": {}}, "caveats": ["By our own rule, a cell is partly crystallised if its cations' strongest Bragg peak is over half a perfect crystal's. Glassy ones have 0.15 to 0.4 of it, and some lie between.", "The hybrid's gaps of these glasses can miss those of real films by about 2 eV either way. Silica's is 9.9 eV against a measured 8.9 (Afanas'ev and Stesmans, 2000)."], "quench_ps": 14.1, "partly_crystallised": false, "density_g_cm3": 7.01, "optical_permittivity_zz": 3.964, "gap_ev": {"r2scan": 2.981, "hse06": 4.015, "dielectric_dependent_pbe0": 4.781, "dielectric_dependent_pbe0_with_vibrations": 4.646}, "cations": {"In": {"anions_around": 5.167, "median_bond_angstrom": 2.143}, "Ta": {"anions_around": 5.722, "median_bond_angstrom": 1.972}}, "largest_force_left_ev_angstrom": 0.032, "structure_from_learned_potential": {"lattice_angstrom": [[11.49, 0.0, 0.0], [0.0, 11.49, 0.0], [0.0, 0.0, 11.49]], "sites_fractional": [["Ta", 0.232, 0.8348, 0.3053], ["In", 0.091, 0.1546, 0.9063], ["Ta", 0.9923, 0.129, 0.4603], ["O", 0.7648, 0.4093, 0.3258], ["In", 0.9894, 0.3001, 0.6996], ["O", 0.6236, 0.8724, 0.7631], ["In", 0.4564, 0.7725, 0.1646], ["O", 0.6825, 0.5503, 0.1352], ["O", 0.5046, 0.4945, 0.9602], ["O", 0.6348, 0.2743, 0.5243], ["O", 0.619, 0.3017, 0.1863], ["Ta", 0.365, 0.4732, 0.0516], ["O", 0.8963, 0.0841, 0.62], ["O", 0.3392, 0.6979, 0.7498], ["O", 0.2592, 0.9938, 0.3436], ["O", 0.036, 0.3746, 0.2958], ["O", 0.2213, 0.0468, 0.8439], ["O", 0.8624, 0.6443, 0.3081], ["In", 0.8302, 0.6557, 0.1253], ["Ta", 0.5893, 0.7299, 0.464], ["In", 0.7008, 0.4426, 0.5638], ["In", 0.9782, 0.8512, 0.9187], ["O", 0.2725, 0.5273, 0.9218], ["O", 0.4348, 0.6543, 0.5017], ["Ta", 0.0638, 0.402, 0.1144], ["O", 0.0338, 0.2785, 0.52], ["O", 0.8312, 0.8391, 0.1815], ["In", 0.938, 0.5453, 0.8621], ["Ta", 0.334, 0.1145, 0.2558], ["O", 0.9538, 0.7681, 0.5394], ["O", 0.3271, 0.6857, 0.2845], ["O", 0.0459, 0.5591, 0.4332], ["O", 0.1486, 0.653, 0.629], ["O", 0.3009, 0.2628, 0.2958], ["O", 0.6561, 0.0427, 0.5253], ["Ta", 0.9867, 0.921, 0.6131], ["O", 0.103, 0.0494, 0.5698], ["Ta", 0.3978, 0.5577, 0.3747], ["O", 0.8147, 0.9344, 0.9662], ["Ta", 0.5803, 0.9761, 0.391], ["Ta", 0.2603, 0.7919, 0.6312], ["O", 0.3841, 0.6538, 0.0511], ["O", 0.6702, 0.0314, 0.2649], ["O", 0.4402, 0.1463, 0.6579], ["O", 0.8588, 0.5044, 0.5089], ["Ta", 0.6159, 0.4589, 0.25], ["Ta", 0.7475, 0.1645, 0.5995], ["O", 0.0474, 0.4556, 0.9664], ["O", 0.4674, 0.1081, 0.16], ["O", 0.2813, 0.2497, 0.5335], ["O", 0.451, 0.0871, 0.9303], ["Ta", 0.0028, 0.6019, 0.5912], ["O", 0.941, 0.9625, 0.4461], ["O", 0.8326, 0.1802, 0.425], ["O", 0.9025, 0.6927, 0.967], ["O", 0.2712, 0.4833, 0.4255], ["O", 0.657, 0.6512, 0.86], ["O", 0.2168, 0.4504, 0.1386], ["O", 0.398, 0.3106, 0.0366], ["O", 0.4663, 0.0978, 0.3895], ["O", 0.4968, 0.8514, 0.3197], ["In", 0.8936, 0.8154, 0.3566], ["O", 0.6004, 0.4549, 0.7116], ["O", 0.2339, 0.0961, 0.1229], ["In", 0.7498, 0.7509, 0.7227], ["Ta", 0.6352, 0.4761, 0.8651], ["In", 0.7501, 0.203, 0.2662], ["O", 0.5181, 0.4292, 0.4067], ["O", 0.6126, 0.3013, 0.9192], ["O", 0.146, 0.758, 0.9177], ["O", 0.71, 0.8348, 0.4058], ["O", 0.9267, 0.2085, 0.8518], ["O", 0.0583, 0.9896, 0.002], ["In", 0.2989, 0.9824, 0.9893], ["Ta", 0.5186, 0.1939, 0.0239], ["In", 0.2578, 0.122, 0.6744], ["O", 0.1463, 0.2443, 0.7594], ["O", 0.0167, 0.4767, 0.7033], ["O", 0.5272, 0.8696, 0.532], ["O", 0.3913, 0.8342, 0.929], ["O", 0.2437, 0.8012, 0.4692], ["O", 0.0759, 0.8267, 0.2786], ["O", 0.122, 0.8636, 0.6877], ["O", 0.4475, 0.49, 0.2052], ["O", 0.9328, 0.5009, 0.1638], ["O", 0.0536, 0.2426, 0.0723], ["In", 0.0441, 0.0763, 0.1572], ["In", 0.1771, 0.3334, 0.413], ["In", 0.5223, 0.9931, 0.678], ["Ta", 0.9199, 0.4925, 0.3464], ["O", 0.0707, 0.1377, 0.3216], ["O", 0.5827, 0.6242, 0.331], ["O", 0.6062, 0.854, 0.081], ["O", 0.811, 0.3099, 0.6559], ["O", 0.7925, 0.444, 0.8935], ["O", 0.3427, 0.9277, 0.6664], ["In", 0.5668, 0.8002, 0.9132], ["In", 0.7582, 0.1972, 0.8861], ["O", 0.8603, 0.0864, 0.1684], ["O", 0.3025, 0.8737, 0.1515], ["In", 0.4565, 0.2526, 0.5063], ["O", 0.8895, 0.6463, 0.7186], ["Ta", 0.7474, 0.964, 0.1052], ["Ta", 0.2898, 0.6918, 0.906], ["O", 0.675, 0.6546, 0.5785], ["O", 0.6751, 0.1113, 0.0311], ["O", 0.898, 0.883, 0.7479], ["O", 0.6806, 0.1184, 0.7407]]}, "structure_after_r2scan": {"lattice_angstrom": [[11.381, 0.037, -0.107], [0.037, 11.555, 0.041], [-0.107, 0.041, 11.665]], "sites_fractional": [["Ta", 0.2299, 0.8348, 0.3048], ["In", 0.087, 0.1564, 0.909], ["Ta", 0.9817, 0.1257, 0.4661], ["O", 0.7922, 0.3914, 0.3062], ["In", 0.9832, 0.298, 0.6982], ["O", 0.6201, 0.8663, 0.7644], ["In", 0.4623, 0.7755, 0.1735], ["O", 0.7029, 0.5596, 0.1404], ["O", 0.5214, 0.5005, 0.9711], ["O", 0.6155, 0.2819, 0.5313], ["O", 0.6318, 0.3048, 0.174], ["Ta", 0.3738, 0.4807, 0.0473], ["O", 0.8849, 0.0809, 0.6209], ["O", 0.3357, 0.6995, 0.7512], ["O", 0.2461, 0.9947, 0.3385], ["O", 0.0441, 0.3677, 0.2894], ["O", 0.2074, 0.0358, 0.8462], ["O", 0.8749, 0.6422, 0.3121], ["In", 0.8515, 0.6627, 0.1272], ["Ta", 0.5873, 0.7342, 0.4618], ["In", 0.6945, 0.4508, 0.5567], ["In", 0.9777, 0.8559, 0.9179], ["O", 0.28, 0.5327, 0.9201], ["O", 0.4461, 0.6439, 0.498], ["Ta", 0.0786, 0.4025, 0.117], ["O", 0.0258, 0.2746, 0.5195], ["O", 0.833, 0.8407, 0.1835], ["In", 0.9468, 0.5468, 0.8646], ["Ta", 0.3315, 0.1159, 0.2632], ["O", 0.9499, 0.7599, 0.5404], ["O", 0.3144, 0.6757, 0.2914], ["O", 0.0637, 0.5181, 0.4476], ["O", 0.1491, 0.6467, 0.6184], ["O", 0.2699, 0.253, 0.2975], ["O", 0.6335, 0.048, 0.5314], ["Ta", 0.9776, 0.9154, 0.6144], ["O", 0.0927, 0.0428, 0.5753], ["Ta", 0.4124, 0.5617, 0.3619], ["O", 0.8095, 0.932, 0.9674], ["Ta", 0.5774, 0.9831, 0.3849], ["Ta", 0.2555, 0.7875, 0.6283], ["O", 0.3903, 0.6588, 0.054], ["O", 0.6681, 0.0379, 0.2623], ["O", 0.4311, 0.1374, 0.6773], ["O", 0.8595, 0.5068, 0.4997], ["Ta", 0.6339, 0.4557, 0.2366], ["Ta", 0.7363, 0.1674, 0.5981], ["O", 0.0557, 0.4563, 0.9707], ["O", 0.465, 0.1347, 0.1662], ["O", 0.2671, 0.2369, 0.5409], ["O", 0.4356, 0.0882, 0.9413], ["Ta", 0.9999, 0.5925, 0.5905], ["O", 0.9276, 0.9571, 0.4539], ["O", 0.8172, 0.1729, 0.4305], ["O", 0.9124, 0.6954, 0.9665], ["O", 0.3237, 0.4482, 0.423], ["O", 0.6619, 0.6508, 0.8625], ["O", 0.2312, 0.4556, 0.1398], ["O", 0.3976, 0.3202, 0.0243], ["O", 0.46, 0.11, 0.3923], ["O", 0.4637, 0.8959, 0.3079], ["In", 0.891, 0.8146, 0.3585], ["O", 0.609, 0.4646, 0.712], ["O", 0.2364, 0.0884, 0.1251], ["In", 0.7478, 0.7436, 0.7251], ["Ta", 0.642, 0.4717, 0.8659], ["In", 0.761, 0.2024, 0.2616], ["O", 0.5885, 0.4794, 0.3959], ["O", 0.6128, 0.3011, 0.9149], ["O", 0.15, 0.7649, 0.9193], ["O", 0.6996, 0.8461, 0.3956], ["O", 0.9205, 0.208, 0.8498], ["O", 0.0526, 0.9924, 0.0051], ["In", 0.2896, 0.9756, 0.993], ["Ta", 0.5119, 0.196, 0.0236], ["In", 0.2466, 0.1109, 0.6829], ["O", 0.1413, 0.2407, 0.7616], ["O", 0.0195, 0.473, 0.7052], ["O", 0.5206, 0.8665, 0.5238], ["O", 0.3951, 0.8376, 0.9263], ["O", 0.25, 0.8003, 0.4682], ["O", 0.0718, 0.8236, 0.2841], ["O", 0.1158, 0.8533, 0.6844], ["O", 0.4641, 0.4854, 0.2069], ["O", 0.959, 0.5145, 0.1681], ["O", 0.0607, 0.2438, 0.0725], ["In", 0.048, 0.0787, 0.1584], ["In", 0.1746, 0.3448, 0.4273], ["In", 0.5174, 0.9838, 0.676], ["Ta", 0.9302, 0.4867, 0.3431], ["O", 0.0443, 0.1262, 0.3245], ["O", 0.555, 0.6767, 0.3046], ["O", 0.6044, 0.8588, 0.0834], ["O", 0.8054, 0.3124, 0.6442], ["O", 0.7999, 0.4477, 0.8967], ["O", 0.3359, 0.9246, 0.6629], ["In", 0.5729, 0.7973, 0.9185], ["In", 0.7527, 0.1848, 0.887], ["O", 0.8595, 0.0878, 0.1601], ["O", 0.2921, 0.859, 0.1492], ["In", 0.443, 0.2363, 0.5288], ["O", 0.8913, 0.6395, 0.7192], ["Ta", 0.7462, 0.9647, 0.105], ["Ta", 0.2945, 0.699, 0.9071], ["O", 0.6841, 0.6615, 0.5708], ["O", 0.667, 0.1067, 0.0275], ["O", 0.8924, 0.8778, 0.7486], ["O", 0.6768, 0.1183, 0.7386]]}, "run_times": ["r²SCAN and HSE06 on the channel in our DFT code, 2 runs (3 to 12 atoms): 8 to 30 s each on 16 vCPUs (AMD EPYC, Intel Xeon).", "melt, quench and vibrations of the glass with PET-MAD, 6 runs (108 atoms): 1,815 to 2,124 s each on 4 vCPUs (AMD EPYC).", "r²SCAN relaxation of the glass in our DFT code, 6 runs (108 atoms): 241 to 476 s each on 16 vCPUs (AMD EPYC).", "levels of the glass in our DFT code, once with HSE06 and twice with dielectric-dependent PBE0, 6 runs (108 atoms): 308 to 527 s each on 16 vCPUs (AMD EPYC, Intel Xeon).", "melt and quench of the film with PET-MAD, 16 runs (126 atoms): 1,960 to 2,379 s each on 4 vCPUs (AMD EPYC).", "relaxation of the sheet on the film with PET-MAD and D3, 16 runs (162 atoms): 306 to 633 s each on 4 vCPUs (AMD EPYC, Intel Xeon).", "r²SCAN+rVV10 relaxation of the stack in our DFT code, 16 runs (162 atoms): 56 to 187 s each on 16 vCPUs (AMD EPYC, Intel Xeon)."]}